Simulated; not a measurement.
{"formula": "Ba2TiSi2O8", "space_group": "P4bm", "property": "elastic stiffness", "method": {"name": "r²SCAN, from the stresses under strains of about 1% with the atoms relaxed, at 0 K", "program": "dft", "known_error": "In our tests of r²SCAN on semiconductors and insulators without moments, the bulk modulus was typically 6% from the measured one (167 crystals), and the shear modulus 4%, mostly too high (57)."}, "notes": ["The constants are the independent ones, in Voigt's notation, with x along a and y in the plane of a and b.", "The first three moduli are a polycrystal's, as Hill's means of Reuss's and Voigt's bounds, and they give the sound speeds and the Debye temperature. The hydrostatic bulk modulus is a single crystal's, in the limit of zero pressure. The minimum conductivity is Cahill's estimate of what vibrations alone would carry in the same solid fully disordered, at high temperature, and isn't the crystal's.", "An elastically stable crystal can still have unstable vibrations.", "The remaining notes are on the crystal's structure and ground state.", "In a wide-gap oxide of Ti, V, Nb, Ta, Mo or W, the gap in r²SCAN is typically 0 to 15% below the measured edge of absorption, by our tests."], "structure": {"cell": {"a": 8.552, "c": 5.214}, "sites": [["Ba", "4c", 0.1731, 0.6731, 0], ["Ti", "2a", 0, 0, 0.4596], ["Si", "4c", 0.3719, 0.8719, 0.4831], ["O", "2a", 0, 0, 0.7833], ["O", "2b", 0.5, 0, 0.3673], ["O", "4c", 0.3736, 0.8736, 0.7884], ["O", "8d", 0.0772, 0.2073, 0.3518]], "relaxed_in": "r²SCAN", "starting_structure": "a measured one from the Crystallography Open Database"}, "values": {"bulk_modulus_GPa": 90.4, "shear_modulus_GPa": 40.8, "young_modulus_GPa": 106, "poisson_ratio": 0.3, "elastically_stable": true, "elastic_constants_GPa": {"C11": 197, "C12": 94.9, "C13": 50.1, "C33": 99.5, "C44": 26.0, "C66": 71.5}, "density_g_per_cm3": 4.41, "hydrostatic_bulk_modulus_GPa": 82.7, "bulk_modulus_bounds_GPa": [82.7, 98.1], "shear_modulus_bounds_GPa": [37.0, 44.5], "universal_anisotropy_index": 1.2, "bulk_over_shear_modulus": 2.22, "young_moduli_along_x_y_z_GPa": [143, 143, 82.3], "linear_compressibilities_along_x_y_z_per_TPa": [2.06, 2.06, 7.98], "longitudinal_sound_speed_km_per_s": 5.73, "transverse_sound_speed_km_per_s": 3.04, "mean_sound_speed_km_per_s": 3.4, "debye_temperature_K": 413, "minimum_lattice_thermal_conductivity_W_per_m_K": 1.1}, "measured": ["Measured: C11 166 GPa (fresnoite, 298 K).", "Measured: C11 140 GPa (fresnoite, 298 K, constant electric field).", "Measured: C12 36 GPa (fresnoite, 298 K, constant electric field).", "Measured: C13 24 GPa (fresnoite, 298 K, constant electric field).", "Measured: C13 44 GPa (fresnoite, 298 K).", "Measured: C33 83 GPa (fresnoite, 298 K, constant electric field).", "Measured: C44 33 GPa (fresnoite, 298 K, constant electric field).", "Measured: C66 59 GPa (fresnoite, 298 K, constant electric field).", "Measured: bulk modulus 77.6 GPa (fresnoite, 298 K, adiabatic).", "Measured: bulk modulus 56.9 GPa (fresnoite, 298 K, adiabatic, constant electric field).", "Measured: density 4.45 g/cm³ (fresnoite, single crystal).", "Measured: density 4.45 g/cm³ (fresnoite, single crystal, synthetic).", "Measured: density 4.446 g/cm³ (fresnoite, tetragonal, single crystal).", "Measured: shear modulus 43.3 GPa (fresnoite, 298 K, isotropic average).", "Measured: shear modulus 42.1 GPa (fresnoite, single crystal, 298 K, isotropic average)."], "ground_state": {"method": "r²SCAN", "program": "dft", "energy_above_hull_meV_per_atom": 0, "magnetic_order": "none"}, "run_times": {"this_property": ["r²SCAN relaxation in a fixed cell for the elastic constants, 5 runs (26 atoms, 54 k-points): from 17 s (3 steps) to 40 s (6 steps) on 16 vCPUs (AMD EPYC), summing to 2.8 min."]}}